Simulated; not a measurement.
{"material": "amorphous SiO₂/largely crystalline HfO₂ with an oxide layer of 50% Sm and 50% Sr", "family": "dipole layers between amorphous silica and largely crystalline hafnia", "design": {"dopant": "Sm", "codopant": "Sr", "share": 50}, "added_cations_1e14_per_cm2": {"Sm": 3.63, "Sr": 3.63}, "method": "Learned potentials made this structure. NEP89 quenched the two films, and PET-MAD relaxed them, and then, with every mass set to 25 u, melted the middle of the stack at 5000 K, held it at 3200 K for 4.5 ps, cooled it to 1400 K in 9 ps and then to 100 K, and relaxed it. r²SCAN in our DFT code at 500 eV (PAW, Γ point, dipole correction) then relaxed it for up to 12 steps, towards 0.12 eV/Å. Atoms tagged 0 stayed where the potentials put them, and those tagged 2 moved as one body. The undoped stacks' and crystalline oxides' values were calculated beforehand in our DFT code, with the same PAW files. A threshold shift is the vacuum step of a blank, which is the same stack with a layer of HfO₂, less this stack's. The learned potential is poor for open 4f shells, so it melted Y in place of Sm, and only the DFT relaxation tells the two apart. There Sm is trivalent, with its 4f electrons held in the core, so their levels are left out of the gap.", "check_against_measurements": "This method missed its check: for six elements, differences between mean shifts were 0.32 V off, where 0.25 was allowed and predicting no change gives 0.44. That supports a large change's direction, and not its size. The other quantities are unchecked. No measured shift was compared for Sm. Measured with Sr alone, in other stacks: the most negative of five caps of unknown dose (Kirsch et al., Applied Physics Letters, 2008), whose shifts were 0.25 to 0.6 V in size (Sivasubramani et al., VLSI Symposium 2007).", "limits": "There is no silicon channel, gate metal or fixed charge, and the layer was put at the interface by hand. The potentials have no explicit long-range electrostatics. PET-MAD's energies favour large dipoles more than r²SCAN's do, so it probably exaggerates differences between layers. The slab's free faces can set its gap. The melt's height is fixed by an assumed volume for each oxide, which the added thickness mostly repeats.", "note": "This is one small glass. Its step scatters from glass to glass by 0.6 to 1.2 V, depending on the layer, so only the mean of many is a prediction. A state's shares are as our DFT code divides it among the atoms, and another division would give other shares.", "caution": "Some of these results are doubtful; see the notes after them.", "zero_of_the_shifts": "The blank only adds HfO₂ to HfO₂, which should shift nothing, yet its vacuum step lies 0.26 ± 0.05 V from that of the stack with no layer, for an unknown cause. So the zero of these shifts is unsure by about that much, and those from the blank were mostly more negative than the measured ones.", "threshold_shift_of_all_cells_V": {"mean": -0.923, "standard_error": 0.067, "cells": 128, "mean_from_the_stack_with_no_layer": -0.659}, "r2SCAN": {"vacuum_step_hafnia_less_silica_eV": 0.09, "slab_gap_eV": 4.294, "highest_filled_state_shares": {"Si": 0.0, "O": 0.95, "Hf": 0.05, "Sr": 0.0, "Sm": 0.0}, "lowest_empty_state_shares": {"Si": 0.15, "O": 0.65, "Hf": 0.04, "Sr": 0.04, "Sm": 0.13}, "threshold_shift_V": -1.63, "largest_force_left_eV_per_angstrom": 0.104, "dopants": {"Sm": {"effective_coordination_number": 5.04, "oxygen_bond_angstrom": 2.295, "share_of_its_oxygens_on_Si": 0.86, "share_of_its_oxygens_on_Hf": 0.24}, "Sr": {"effective_coordination_number": 5.41, "oxygen_bond_angstrom": 2.554, "share_of_its_oxygens_on_Si": 0.41, "share_of_its_oxygens_on_Hf": 0.64}}, "Si_O_Si_bridges": 41, "oxygens_on_one_Si": 14, "O_O_bonds": 0}, "structure_from_the_learned_potentials": {"cell_angstrom": [10.5, 10.5, 30.0], "elements": "Si O Si O O O O Si Si Si O Si Si O O O O O Si O O O Si Si O O Si O O Si Si O Si O O O O O Si O O Si O O O O O Si Si O O O O Si Si O O O O O O Si Si O O O O Si O Si O O O Hf Hf O Hf Hf O Hf Hf O O O O O O O O O Hf Hf Hf O O O O O O O Hf Hf Hf Hf O O O O Hf O O O Hf O O Hf O O O O O Hf O O O O O Hf O O O O Hf O Hf Hf Hf Hf O O O O O Hf O O Sr Sr O Sm O O O O O Sm Sm O O Sm Sr Sr", "tags": "111110010000110110011101010101100001001110000101001011000001110010111011222111211211211111222111121211121212111112122212112122121112111112111221111111111111111111", "positions_angstrom": [[6.681, 6.924, 10.057], [7.594, 9.928, 12.452], [0.666, 5.674, 12.911], [3.191, 1.442, 12.263], [7.039, 0.711, 9.728], [4.228, 0.771, 6.315], [3.615, 0.023, 8.67], [0.163, 5.068, 9.909], [8.544, 1.323, 6.431], [1.654, 8.799, 6.936], [7.317, 7.693, 6.412], [6.32, 3.353, 6.467], [8.115, 6.028, 12.702], [7.0, 3.307, 10.318], [10.498, 6.438, 8.857], [7.679, 4.481, 12.41], [9.24, 4.407, 10.203], [3.289, 8.769, 6.766], [4.272, 9.977, 7.285], [6.442, 8.515, 10.255], [0.926, 0.928, 13.091], [7.828, 6.7, 11.231], [1.027, 1.058, 6.147], [6.286, 2.117, 9.454], [3.034, 5.487, 8.332], [4.842, 2.028, 10.222], [7.544, 6.204, 7.055], [9.623, 6.236, 13.172], [8.376, 9.32, 8.296], [4.752, 1.312, 11.71], [8.356, 3.509, 11.224], [3.107, 3.1, 7.441], [0.102, 6.146, 7.277], [7.594, 2.522, 5.883], [7.888, 10.376, 6.015], [9.045, 2.29, 11.886], [9.104, 5.886, 6.748], [1.35, 9.315, 8.477], [1.283, 0.017, 14.63], [9.594, 10.35, 10.307], [0.67, 5.786, 11.242], [2.081, 4.222, 7.977], [1.308, 1.248, 7.752], [0.946, 4.78, 6.969], [2.177, 1.953, 5.368], [0.873, 4.194, 13.435], [8.712, 1.345, 8.076], [6.348, 9.326, 11.693], [7.343, 9.203, 7.016], [6.665, 4.953, 6.475], [5.638, 2.18, 12.68], [1.139, 9.95, 5.888], [5.001, 10.244, 11.554], [3.574, 5.859, 9.939], [8.544, 0.18, 9.2], [5.803, 9.532, 7.407], [6.145, 2.661, 7.946], [0.892, 7.412, 6.627], [7.179, 6.339, 8.634], [4.073, 4.408, 13.644], [1.142, 3.946, 9.294], [1.871, 0.541, 11.799], [2.012, 0.276, 8.864], [4.918, 3.121, 5.63], [3.004, 7.21, 10.565], [10.025, 1.533, 5.786], [1.657, 0.985, 10.257], [6.082, 7.716, 14.228], [3.451, 4.52, 10.804], [3.613, 2.255, 6.141], [5.32, 6.044, 10.277], [7.153, 6.533, 13.882], [1.921, 9.556, 22.783], [8.927, 7.885, 23.913], [0.188, 5.448, 22.305], [8.46, 6.929, 18.171], [8.916, 2.481, 21.608], [9.017, 2.183, 17.317], [8.937, 4.459, 22.81], [3.728, 5.492, 18.591], [5.468, 7.874, 20.195], [7.178, 6.64, 24.041], [8.979, 9.569, 18.955], [7.147, 6.171, 20.315], [5.425, 1.493, 23.487], [0.219, 0.936, 17.661], [5.476, 1.562, 19.785], [3.728, 8.878, 20.608], [3.346, 6.303, 16.794], [7.944, 3.781, 17.926], [3.668, 0.158, 23.32], [7.169, 0.157, 23.331], [5.425, 7.894, 23.906], [0.167, 8.703, 20.539], [3.688, 3.535, 21.279], [8.736, 1.804, 15.41], [1.908, 1.573, 19.635], [3.68, 9.08, 24.623], [6.525, 8.731, 15.352], [8.928, 1.489, 23.503], [0.205, 0.126, 19.553], [1.961, 2.18, 17.466], [3.732, 0.245, 19.549], [3.688, 5.452, 22.303], [3.7, 6.308, 20.423], [1.927, 1.493, 23.485], [7.215, 3.52, 21.268], [1.916, 6.986, 22.106], [6.953, 5.471, 18.241], [3.612, 1.018, 21.498], [9.001, 1.628, 19.678], [7.289, 1.002, 21.506], [1.983, 2.492, 21.632], [5.438, 4.466, 22.8], [7.21, 8.832, 20.551], [0.167, 0.155, 23.33], [5.418, 6.985, 22.1], [3.677, 6.638, 24.044], [1.7, 6.438, 18.807], [0.173, 9.075, 24.631], [7.434, 0.852, 17.628], [7.202, 0.214, 19.533], [7.167, 9.078, 24.632], [10.242, 6.004, 20.353], [1.937, 4.463, 22.802], [0.178, 6.634, 24.05], [5.321, 4.367, 18.906], [7.193, 5.45, 22.303], [0.297, 3.605, 20.907], [3.598, 1.0, 17.642], [2.421, 3.907, 18.727], [5.427, 9.558, 22.771], [4.309, 5.22, 15.478], [5.338, 6.993, 18.402], [0.616, 4.719, 19.036], [8.86, 7.673, 20.036], [5.454, 2.561, 21.639], [1.924, 7.888, 23.912], [1.99, 9.554, 18.954], [5.424, 9.652, 18.894], [0.21, 1.014, 21.497], [8.93, 6.982, 22.105], [8.921, 9.552, 22.786], [1.968, 7.886, 20.2], [10.303, 9.925, 14.821], [1.69, 1.372, 15.478], [8.623, 9.181, 16.57], [5.594, 2.51, 17.4], [1.968, 9.466, 11.744], [5.254, 4.194, 11.872], [2.562, 9.548, 14.499], [5.996, 5.012, 16.385], [4.608, 7.114, 14.59], [1.695, 6.76, 13.419], [3.255, 3.485, 16.101], [8.972, 0.857, 13.473], [2.45, 2.945, 14.035], [5.642, 8.213, 12.709], [0.178, 3.541, 17.499], [3.22, 8.042, 12.784], [0.237, 8.296, 10.542], [4.211, 8.706, 16.663]]}, "structure_after_r2SCAN": {"cell_angstrom": [10.5, 10.5, 30.0], "elements": "Si O Si O O O O Si Si Si O Si Si O O O O O Si O O O Si Si O O Si O O Si Si O Si O O O O O Si O O Si O O O O O Si Si O O O O Si Si O O O O O O Si Si O O O O Si O Si O O O Hf Hf O Hf Hf O Hf Hf O O O O O O O O O Hf Hf Hf O O O O O O O Hf Hf Hf Hf O O O O Hf O O O Hf O O Hf O O O O O Hf O O O O O Hf O O O O Hf O Hf Hf Hf Hf O O O O O Hf O O Sr Sr O Sm O O O O O Sm Sm O O Sm Sr Sr", "tags": "111110010000110110011101010101100001001110000101001011000001110010111011222111211211211111222111121211121212111112122212112122121112111112111221111111111111111111", "positions_angstrom": [[6.585, 6.857, 10.025], [7.442, 9.715, 12.35], [0.417, 5.624, 12.952], [3.105, 1.309, 12.264], [7.018, 0.689, 9.693], [4.228, 0.771, 6.315], [3.615, 0.023, 8.67], [0.121, 5.06, 9.897], [8.544, 1.323, 6.431], [1.654, 8.799, 6.936], [7.317, 7.693, 6.412], [6.32, 3.353, 6.467], [7.993, 5.954, 12.676], [6.939, 3.284, 10.306], [10.498, 6.438, 8.857], [7.787, 4.378, 12.363], [9.189, 4.368, 10.045], [3.289, 8.769, 6.766], [4.272, 9.977, 7.285], [6.286, 8.434, 10.174], [0.78, 0.835, 13.022], [7.701, 6.637, 11.215], [1.027, 1.058, 6.147], [6.237, 2.087, 9.454], [3.034, 5.487, 8.332], [4.797, 1.958, 10.227], [7.544, 6.204, 7.055], [9.44, 6.362, 13.202], [8.376, 9.32, 8.296], [4.662, 1.203, 11.695], [8.36, 3.458, 11.104], [3.107, 3.1, 7.441], [0.102, 6.146, 7.277], [7.594, 2.522, 5.883], [7.888, 10.376, 6.015], [9.03, 2.191, 11.684], [9.104, 5.886, 6.748], [1.35, 9.315, 8.477], [0.955, -0.139, 14.538], [9.583, 10.365, 10.312], [0.476, 5.779, 11.28], [2.081, 4.222, 7.977], [1.308, 1.248, 7.752], [0.946, 4.78, 6.969], [2.177, 1.953, 5.368], [0.406, 4.1, 13.379], [8.712, 1.345, 8.076], [6.158, 9.161, 11.643], [7.343, 9.203, 7.016], [6.665, 4.953, 6.475], [5.623, 1.988, 12.675], [1.139, 9.95, 5.888], [4.855, 10.124, 11.514], [3.542, 5.784, 9.935], [8.544, 0.18, 9.2], [5.803, 9.532, 7.407], [6.145, 2.661, 7.946], [0.892, 7.412, 6.627], [7.179, 6.339, 8.634], [3.773, 4.172, 13.616], [1.153, 3.971, 9.308], [1.757, 0.466, 11.754], [2.012, 0.276, 8.864], [4.918, 3.121, 5.63], [2.9, 7.106, 10.547], [10.025, 1.533, 5.786], [1.638, 1.002, 10.235], [5.84, 7.475, 14.164], [3.417, 4.449, 10.802], [3.613, 2.255, 6.141], [5.247, 5.969, 10.205], [6.839, 6.237, 13.759], [1.259, 9.223, 22.681], [8.265, 7.552, 23.811], [-0.474, 5.115, 22.203], [7.917, 6.592, 18.114], [8.25, 2.164, 21.522], [8.39, 1.905, 17.303], [8.275, 4.125, 22.709], [3.071, 5.214, 18.439], [4.826, 7.557, 20.122], [6.516, 6.306, 23.939], [8.344, 9.26, 18.883], [6.499, 5.867, 20.225], [4.764, 1.159, 23.386], [-0.42, 0.599, 17.579], [4.827, 1.254, 19.689], [3.076, 8.554, 20.517], [2.834, 6.155, 16.657], [7.326, 3.491, 17.909], [3.006, -0.176, 23.218], [6.508, -0.177, 23.23], [4.763, 7.56, 23.805], [-0.475, 8.402, 20.475], [3.033, 3.212, 21.179], [8.205, 1.582, 15.378], [1.254, 1.272, 19.546], [3.018, 8.746, 24.521], [6.303, 8.489, 15.269], [8.266, 1.155, 23.402], [-0.441, -0.193, 19.497], [1.313, 1.876, 17.477], [3.09, -0.075, 19.477], [3.026, 5.118, 22.202], [3.032, 5.974, 20.3], [1.265, 1.159, 23.384], [6.549, 3.201, 21.162], [1.254, 6.653, 22.005], [6.361, 5.205, 18.157], [2.953, 0.703, 21.402], [8.358, 1.318, 19.584], [6.632, 0.684, 21.405], [1.323, 2.189, 21.553], [4.776, 4.132, 22.698], [6.561, 8.527, 20.459], [-0.495, -0.179, 23.228], [4.756, 6.652, 21.999], [3.016, 6.304, 23.942], [1.046, 6.158, 18.645], [-0.489, 8.741, 24.53], [6.814, 0.547, 17.531], [6.558, -0.103, 19.436], [6.505, 8.744, 24.53], [9.647, 5.732, 20.272], [1.275, 4.129, 22.7], [-0.484, 6.301, 23.948], [4.661, 4.095, 18.696], [6.531, 5.116, 22.201], [-0.359, 3.303, 20.796], [2.966, 0.706, 17.576], [1.757, 3.633, 18.652], [4.765, 9.224, 22.669], [3.877, 5.057, 15.416], [4.738, 6.708, 18.322], [-0.042, 4.456, 18.924], [8.226, 7.372, 19.964], [4.795, 2.232, 21.555], [1.262, 7.555, 23.81], [1.334, 9.256, 18.897], [4.779, 9.35, 18.808], [-0.446, 0.71, 21.408], [8.269, 6.648, 22.003], [8.259, 9.219, 22.684], [1.316, 7.558, 20.102], [9.98, 9.747, 14.594], [1.192, 1.188, 15.465], [8.333, 9.036, 16.466], [4.957, 2.2, 17.306], [1.778, 9.395, 11.634], [5.218, 4.132, 11.998], [2.265, 9.436, 14.456], [5.583, 4.872, 16.244], [4.354, 6.922, 14.51], [1.571, 6.524, 13.542], [2.831, 3.348, 16.088], [8.645, 0.802, 13.375], [2.024, 2.797, 14.006], [5.466, 8.03, 12.64], [-0.445, 3.221, 17.418], [3.019, 7.912, 12.73], [-0.002, 8.267, 10.527], [3.818, 8.476, 16.604]]}, "notes_on_the_results": {"known_limit": "Where our DFT code holds a lanthanide's 4f shell in the core, it uses pslibrary's PAW files with an added f projector. That projector was set by agreement with VASP, so a repeat in VASP isn't wholly independent. "}, "run_times": ["melt and quench of 2 cells with the learned potential PET-MAD, 64 runs (162 atoms): 2,085 to 5,682 s each on 4 vCPUs (AMD EPYC, Intel Xeon).", "r²SCAN relaxation in our DFT code, 128 runs (162 atoms): 158 to 825 s each on 16 vCPUs (AMD EPYC, Intel Xeon).", "HSE06 single point in our DFT code, 4 runs (162 atoms): 717 to 1,024 s each on 16 vCPUs (Intel Xeon)."]}